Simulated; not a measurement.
{"formula": "MgHgSe2", "space_group": "R3m", "property": "Pockels effect", "method": {"name": "r²SCAN perturbation theory for χ⁽²⁾, the Raman tensors and the Born charges, and r²SCAN+rVV10 finite displacements for the vibrations at Γ, in a clamped cell at 0 K and at low optical frequency", "program": "The DFT code, with our own scripts for combining those by Veithen, Gonze and Ghosez's formula", "known_error": "The error of these figures isn't known, since our tests against measurement counted no such run."}, "notes": ["The values leave out spin–orbit coupling.", "The remaining notes are on the crystal's structure and ground state.", "Without spin–orbit coupling, a narrow gap in r²SCAN+rVV10 of a compound of Sb, Te, Hg or Tl can be too wide as well as too narrow."], "caution": "Some of these results are doubtful; see the notes after them.", "structure": {"cell": {"a": 4.284, "c": 20.745}, "sites": [["Mg", "3a", 0, 0, 0], ["Hg", "3a", 0, 0, 0.4967], ["Se", "3a", 0, 0, 0.3684], ["Se", "3a", 0, 0, 0.876]], "relaxed_in": "r²SCAN+rVV10", "starting_structure": "a calculated one from the Alexandria database"}, "values": {"largest_r_pm_per_V": null, "largest_n3r_pm_per_V": null, "largest_n3r_over_the_permittivity_along_the_field_pm_per_V": null}, "ground_state": {"method": "r²SCAN+rVV10", "program": "dft", "energy_above_hull_meV_per_atom": 36, "magnetic_order": "none"}, "notes_on_the_results": {"notes": ["This run failed a check, so its figures are only in these notes, as calculated, and aren't given as values. In r²SCAN+rVV10 the least direct gap is only 0.64 eV, under our limit of 0.7 eV, below which a response of third order depends strongly on the gap, and may not be converged.", "The electrons' response keeps r²SCAN's own gap, which is about 0.7 eV on its k-mesh, though a mesh can miss the band edges. The cell is clamped, as above its acoustic resonances, so the part that a piezoelectric strain adds is left out.", "r in pm/V, with its electrons' and its ions' parts in brackets, and x along a and z along c: r₂₂ = −9.19 (−5.32, −3.86), r₃₃ = +4.77 (+4.73, +0.04), r₁₃ = −2.33 (+0.72, −3.05), r₅₁ = −1.96 (+0.83, −2.79), and symmetry gives the rest.", "The largest coefficient for any polarisation of the light and direction of the field is 9.82 pm/V, for light polarised at θ = 80° from z and φ = −30° from x, and a field at θ = 78° from z and φ = −30° from x. The clamped permittivity along that field is 13.9.", "Of that coefficient, taken as positive, the electrons give +4.58 pm/V and the ions +5.23. The ions' largest part comes from the vibration at 31 cm⁻¹ (+4.64 pm/V, with its kinetic energy 56% on Se, 27% on Hg and 17% on Mg). An error of 0.06 eV/Å² in the force constants could change the largest r by up to about 1.26 pm/V.", "The electrons' refractive index n at low frequency is 2.741 for light polarised across c and 2.554 along it. A field E changes the refractive index n by −n³rE/2.", "The product n³r reaches 201 pm/V, for about the same light and field as r.", "The ratio of n³r to the clamped permittivity along the field reaches 14.7 pm/V, for light polarised at θ = 83° from z and φ = −30° from x, and a field at θ = 67° from z and φ = −30° from x. There n is 2.738, the clamped permittivity is 13.5, and r is 9.64 pm/V, of which the electrons give +4.30 pm/V and the ions +5.34. The ions' largest parts come from the vibrations at 31 cm⁻¹ (+4.13 pm/V, with its kinetic energy 56% on Se, 27% on Hg and 17% on Mg) and 116 cm⁻¹ (+0.79 pm/V, with 50% on Se and 44% on Hg). An error of 0.06 eV/Å² in the force constants could change the r in the largest n³r over the permittivity by up to about 1.13 pm/V."]}, "run_times": {"this_property": ["r²SCAN DFPT Raman tensors and χ⁽²⁾ with their ground state (4 atoms, 6×6×6 k-mesh, 10×10×10 k-mesh for the density and further k-points of its own for the field's response): 2.6 min on 16 vCPUs (AMD EPYC).", "r²SCAN+rVV10 finite-difference Γ-point phonons with their ground state (4 atoms, 392 k-points): 31 s on 16 vCPUs (AMD EPYC).", "r²SCAN DFPT permittivity and Born charges with their ground state (4 atoms, 392 k-points, further k-points of its own for the field's response): 15 s on 16 vCPUs (AMD EPYC).", "Together these used 54 vCPU-minutes."]}}